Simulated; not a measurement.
{"formula": "Ni5Cu2SiB2", "space_group": "P4/mbm", "property": "optical response and colour of a metal", "method": {"name": "r²SCAN", "program": "dft", "known_error": "In our tests on 21 metals, its reflectance near 633 nm missed the measured one by 4 percentage points in the median, but by 19 to 28 in copper, TiN and AuAl₂, and in an earlier test by 38 in VN."}, "notes": ["The spectrum is that of independent particles, without local fields or spin–orbit coupling. The free electrons' damping isn't calculated, but taken as 0.1 eV. The transitions between bands are smeared by 0.1 eV, and their lifetimes, which would smooth peaks and dips, are left out.", "A reflectance is a flat surface's at normal incidence, and the colour is that of its mirror reflection in daylight. They and ε are means over polarisations. The film is free-standing and has that mean ε, and the sunlight is AM1.5G. The sphere is far smaller than the wavelength, and a value for a range is a mean over photon energy.", "r²SCAN puts the filled d bands of Cu too high, so any transitions from them begin too low, in a true metal by some tenths of an eV.", "The lowest plasmon is taken as the first energy at which ε₁ rises through zero with an ε₂ under 2, or under 5 if that zero is sharp. The strongest peak of energy loss can lie far higher. Over 8 eV ε₁ often grazes zero, so the plasmon can be many eV wide, and another zero could have counted. Its energy hasn't been tested against measurement."], "structure": {"cell": {"a": 8.441, "c": 2.766}, "sites": [["Ni", "2c", 0, 0.5, 0.5], ["Ni", "8j", 0.0665, 0.2136, 0.5], ["Cu", "4g", 0.1782, 0.6782, 0], ["Si", "2a", 0, 0, 0], ["B", "4g", 0.3747, 0.8747, 0]], "relaxed_in": "r²SCAN", "starting_structure": "a calculated one from the Alexandria database"}, "values": {"unscreened_plasma_energy_of_free_electrons_eV": 3.59, "least_unscreened_plasma_energy_over_polarisations_eV": 2.82, "polarisation_of_plasmon_and_onset": "along c", "lowest_plasmon_eV": 16.31, "interband_onset_eV": null, "reflectance_percent": {"450 nm": 46, "550 nm": 54, "633 nm": 64, "650 nm": 65}, "permittivity_at_633_nm": {"ε1": -9.9, "ε2": 16}, "interband_ε2": {"0.5 eV": 77, "0.75 eV": 59, "1 eV": 52, "1.25 eV": 39, "1.5 eV": 25, "2 eV": 15, "3 eV": 8.8, "5 eV": 6.4}, "plasmonic_quality_−ε1/ε2_at_633_nm": 0.62, "colour_CIELAB": {"L*": 80, "a*": 2, "b*": 9, "C*": 9}, "sunlight_absorbed_by_an_opaque_piece_percent": 38, "daylight_through_a_10_nm_film_percent": 32, "width_of_hyperbolic_range_eV": 0.0, "absorption_of_a_small_sphere_in_water_um2_per_um3": {"400 to 700 nm": 22, "700 to 1350 nm": 4.4}, "mean_interband_ε2_from_800_to_2500_nm": 49}, "ground_state": {"method": "r²SCAN", "program": "dft", "energy_above_hull_meV_per_atom": 82, "magnetic_order": "none"}, "notes_on_the_results": {"notes": ["The free electrons' plasma energy is 3.59 eV (2.8 across c and 4.8 along c). The plasmon is given for light polarised along c, where the crystal conducts best. That polarisation's ε₁ first rises through zero at 3.53 eV, but with an ε₂ of 7.3 that is too damped to count as a plasmon. The lowest zero that is sharp, or has little loss, is the plasmon at 16.31 eV.", "Up to 8 eV, the mean ε₂ of the transitions between bands has a local peak of 9.0 at 5.8 eV. For light polarised along c, the ε₂ of the transitions between bands is already over 1 at 0.3 eV, the lowest energy that is looked at, so no onset is given. A clear window, in which it stays under 1 just above the plasmon, is looked for only where the plasmon lies under 5 eV.", "At 633 nm, depending on the polarisation, it reflects 62% across c and 69% along c, a contrast of 7 points.", "Between 0.5 and 5 eV, a small sphere of it in water absorbs with its most prominent peak at 4.88 eV, where its cross-section for each volume is 51 μm² per μm³ and ε is 0.38 + 4.9i for the polarisation that absorbs most. The sphere's plasmon needs ε₁ near −3.5 and a small ε₂.", "From 2.82 eV to 3.49 eV, ε₁ is negative for one polarisation and positive for another, and that is the widest of several such stretches. But to count as hyperbolic it has to be larger in size than ε₂ in both, and no such range is 0.05 eV wide. Within that stretch it comes nearest at 2.96 eV, where ε is 1.1 + 9.2i across c and −2.9 + 7.9i along c."]}, "run_times": {"this_property": ["r²SCAN single point with independent-particle optics (20 atoms, 288 k-points, 72-point k-mesh for the optics, 258 bands, k·p interpolation between the k-points): 6.5 min on 4 vCPUs (Intel Xeon)."]}}